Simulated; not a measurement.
{"formula": "Zr5Sn3Si", "space_group": "P6_3/mcm", "property": "electric field gradients and quadrupole couplings", "method": {"name": "r²SCAN", "program": "dft", "known_error": "In our tests on 74 crystals, 83 quadrupole couplings of various elements lay typically 10% from the measured ones, and within 25% four times in five, though small ones can be far off."}, "notes": ["The gradients are for atoms at rest. Vzz is the tensor's principal value of largest size. A coupling is the size of eQVzz/h, for the isotope's tabulated quadrupole moment Q (Stone, IAEA, INDC(NDS)-0833, 2021). A site's number counts its element's sites in the structure's order.", "Spin–orbit coupling is left out, which can move the gradients at and beside Sn. In our tests it moved some heavy elements' by next to nothing, and Bi's in Bi₂Se₃ by over half."], "caution": "Some of these results are doubtful; see the notes after them.", "values": {"sites": {"Zr1": {"Vzz_1e21_V_per_m2": -1.49, "asymmetry": 0.0, "Vzz_axis": "along c (towards a neighbouring Zr)", "isotope": "91Zr", "quadrupole_coupling_size_MHz": 6.33, "highest_NQR_line_MHz": 1.9}, "Zr2": {"Vzz_1e21_V_per_m2": -1.98, "asymmetry": 0.17, "Vzz_axis": "at right angles to c", "isotope": "91Zr", "quadrupole_coupling_size_MHz": 8.44, "highest_NQR_line_MHz": 2.52}, "Sn": {"Vzz_1e21_V_per_m2": -11.6, "asymmetry": 0.65}, "Si": {"Vzz_1e21_V_per_m2": 3.9, "asymmetry": 0.0}}}, "structure": {"cell": {"a": 8.677, "c": 5.875}, "sites": [["Zr", "4d", "1/3", "2/3", 0], ["Zr", "6g", 0.2575, 0, 0.25], ["Sn", "6g", 0.6051, 0, 0.25], ["Si", "2b", 0, 0, 0]], "relaxed_in": "r²SCAN", "starting_structure": "a calculated one from the Materials Project"}, "ground_state": {"method": "r²SCAN", "program": "dft", "energy_above_hull_meV_per_atom": 0, "magnetic_order": "none"}, "notes_on_the_results": {"notes": ["At Zr1, a coarser mesh of k-points changes the gradient by 16%.", "At Sn and Si, a coarser mesh of k-points may change the gradient by up to a quarter, or by 0.04 × 10²¹ V/m² where it is small."]}, "run_times": {"this_property": ["r²SCAN single point with electric field gradients, 2 runs (18 atoms): 9 s (704 k-points) and 9 s (324 k-points) on 16 vCPUs (AMD EPYC)."]}}